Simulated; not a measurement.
{"formula": "Na7PaS6", "space_group": "R3", "property": "spin–orbit splittings at the band edges", "method": {"name": "r²SCAN with spin–orbit coupling", "program": "dft", "known_error": "In our tests on 11 semiconductors with no atom heavier than tellurium, r²SCAN's split-off energies were typically 5% under the measured ones (in Carrier and Wei, arXiv:cond-mat/0403409), while its gaps are usually too narrow, and its spin splittings have had only one test against measurement (Sakano et al., arXiv:1205.3005)."}, "notes": ["The bands, and so the gap, were made self-consistent with spin–orbit coupling, with no atom moved.", "Coordinates of k are in the reciprocal axes of the conventional cell.", "The remaining notes are on the crystal's structure and ground state.", "Few compounds of Pa have been made, so a missing competing phase is likelier than usual.", "The gap in r²SCAN is typically 20 to 30% too narrow, by our tests.", "With spin–orbit coupling a gap in r²SCAN is usually too narrow, so it needn't be nearer the real one than the gap without."], "values": {"r²SCAN_gap_without_the_coupling_eV": 2.24, "r²SCAN_gap_with_the_coupling_eV": 2.09, "valence_top_at": "near k = (0.08, 0.37, 0.58)", "conduction_bottom_at": "near k = (0, 0, 1.25)", "valence_spin_splitting_meV": 11, "conduction_spin_splitting_meV": 3, "conduction_spin_splitting_coefficient_α_eV_Å": "under 0.05"}, "structure": {"cell": {"a": 7.846, "c": 19.103}, "sites": [["Na", "3a", 0, 0, 0], ["Na", "9b", 0.0104, 0.388, 0.4508], ["Na", "9b", 0.0164, 0.7356, 0.568], ["Pa", "3a", 0, 0, 0.3419], ["S", "9b", 0.0545, 0.6725, 0.086], ["S", "9b", 0.0636, 0.3608, 0.9318]], "relaxed_in": "r²SCAN", "starting_structure": "a calculated one from the Alexandria database"}, "ground_state": {"method": "r²SCAN", "program": "dft", "energy_above_hull_meV_per_atom": 51, "magnetic_order": "none"}, "notes_on_the_results": {"notes": ["Without the coupling, neither edge is a threefold level that lies clear of the other bands, so no split-off energy is given.", "Spins at the valence edge: the band's two branches lie 11 meV apart. The edge lies 0.171 Å⁻¹ from the zone-boundary point k = (0, 0.5, 1), where time reversal makes them meet, and 18 meV higher than the band there. That is more than the splitting, so the edge has been moved by something else, and no linear coefficient describes it. Close to that point the band's branches part by 2αk, with α of 0.05 eV Å roughly along [1 3 2], under 0.05 roughly along [1 −3 1], and next to nothing at right angles to both, which doesn't count as the edge's.", "Spins at the conduction edge: the band's two branches lie 3.4 meV apart. The edge lies 0.082 Å⁻¹ from the zone-boundary point k = (0, 0, 1.5), where time reversal makes them meet, and under 1 meV lower than the band there. Near that point they have no splitting that is linear in k, or one with a coefficient under 0.05 eV Å. The fit gives about 0.021, which is too small to be resolved here."]}, "run_times": {"this_property": ["r²SCAN+SOC single point with band energies (14 atoms, 3×3×3 k-mesh, with a search for the band edges over many further k-points): 44 s on 16 vCPUs (Intel Xeon)."]}}